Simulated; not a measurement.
{"formula": "CsK2PuO5", "space_group": "Immm", "property": "orbital make-up of the electronic states", "method": {"name": "r²SCAN+U (U = 1 eV on Pu), with Löwdin's projections of the states", "program": "dft", "known_error": "We haven't tested it with a U on an f shell, and without a U another choice of orbitals often changes a share by 10 to 60% of itself, and typically moves a centre by 0.1 eV, or by 0.3 for an early metal's d and 0.7 for a metal's p."}, "notes": ["The DFT code projects the states on free atoms' orbitals, made orthogonal by Löwdin's method, and our own script averages over energy, so counts and shares are approximate.", "A shell's centre is the mean energy of the middle 80% of its filled states, over all its element's atoms, and its marks are the means around their 10% and 90% points. Its count includes its share of the bonds, so a formally empty shell has one too.", "What a shell has below the lowest energy that is counted, as in the 2s bands of N, O and F, is left out, so its count can be short.", "Energies are from the valence-band top, and states are counted down to −12 eV, or −17 for Cs 5p and K 3p. A shell may have gaps between its marks, so its centre is a mean and needn't be a level. Weight in a distant band can pull a mark far out, and the centre too.", "The U lowers the filled states of the shell that it acts on and raises the empty ones, so these figures depend on its size.", "In reality the 5f states of Pu are much changed by spin–orbit coupling and by correlation, which are left out, so their figures are only a rough guide.", "The shares of the highest filled and the lowest empty state are means over any states that are degenerate with them. Those within 0.3 eV can differ, since a flatter band nearby can outweigh that state.", "The rest of the states lies in shells that aren't named, such as most elements' outer s, or in no orbital, as between the atoms. Most metals' empty p shells aren't projected on, so their neighbours' counts and shares take in part of that weight.", "The empty d shell of Cs isn't projected on, so the other atoms' shares take in part of that weight.", "The d shell of Pu is wide enough to take in part of the neighbours' states, so its weight in the filled states can be too high.", "These states are calculated without spin–orbit coupling, which would split Cs 5p.", "The remaining notes are on the crystal's structure and ground state.", "With spin–orbit coupling a gap in r²SCAN+U is usually too narrow, so it needn't be nearer the real one than the gap without.", "r²SCAN+U can choose the wrong magnetic order, or give one to a crystal that really has none."], "caution": "The crystal's structure or ground state is in some doubt; see the notes after the results.", "values": {"filled_shells": {"Cs 5p": {"electrons_per_atom": 5.9, "centre_eV": -7.05, "lower_mark_eV": -7.2, "upper_mark_eV": -6.1}, "K 3p": {"electrons_per_atom": 6.0, "centre_eV": -12.19, "lower_mark_eV": -12.3, "upper_mark_eV": -12.1}, "Pu 6d": {"electrons_per_atom": 1.7, "centre_eV": -3.01, "lower_mark_eV": -4.5, "upper_mark_eV": -2.3}, "Pu 5f": {"electrons_per_atom": 4.8, "centre_eV": -1.78, "lower_mark_eV": -2.8, "upper_mark_eV": -0.8}, "O 2p": {"electrons_per_atom": 4.6, "centre_eV": -1.89, "lower_mark_eV": -3.3, "upper_mark_eV": -0.3}}, "shares_within_0.3_eV_of_the_valence_band_top_percent": {"O 2p": 85, "Pu 5f": 7, "the rest": 8}, "shares_within_0.3_eV_of_the_conduction_band_bottom_percent": {"Pu 5f": 76, "O 2p": 19, "the rest": 5}, "shares_of_the_highest_filled_state_percent": {"O 2p": 84, "Pu 5f": 7, "the rest": 9}, "shares_of_the_lowest_empty_state_percent": {"Pu 5f": 80, "O 2p": 16, "the rest": 4}}, "structure": {"cell": {"a": 4.36, "b": 6.537, "c": 12.002}, "sites": [["Cs", "2a", 0, 0, 0], ["K", "4j", 0.5, 0, 0.2737], ["Pu", "2c", 0.5, 0.5, 0], ["O", "2d", 0.5, 0, 0.5], ["O", "8l", 0, 0.2057, 0.3848]], "relaxed_in": "r²SCAN+U (U = 1 eV on Pu)", "starting_structure": "a calculated one from the Alexandria database"}, "ground_state": {"method": "r²SCAN+U", "program": "dft", "energy_above_hull_meV_per_atom": 0, "magnetic_order": "antiferromagnetic"}, "notes_on_the_results": {"notes": ["The highest energy at which Cs 5p holds most of the states is −6.70 eV, and the next band begins 3.10 eV above that. The highest energy at which K 3p holds most of the states is −12.00 eV, and the next band begins 4.70 eV above that.", "The remaining notes are on the crystal's structure and ground state.", "The ground state's moments on plutonium are the spins alone, without the orbital moments that spin–orbit coupling brings. The real moments on plutonium, and their order, may be quite different, or they may vanish.", "The electrons with a U may settle in several states, and this is the lowest that a search found in this cell."]}, "run_times": {"this_property": ["r²SCAN+U single point with density of states (18 atoms, 75 k-points, 700-point k-mesh for the density of states, spin-polarised): 48 s on 16 vCPUs (AMD EPYC)."]}}